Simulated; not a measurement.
{"formula": "Fe3Pt", "space_group": "R-3m", "property": "Bader charges", "method": {"name": "r²SCAN, with Bader's analysis of the density", "program": "our DFT code", "known_error": "In our tests on over 100 crystals, our DFT code's and VASP's mean charges of an element differed by 0.01 e in the median, and by about 0.3 e at most, in perchlorates, where our DFT code's match a calculation with all the electrons."}, "notes": ["A Bader charge is not an oxidation state: in a salt it's usually smaller, and in an alloy it also counts how the atoms share the space.", "Our own script averages the atoms' charges, and gives any maximum of the density on a bond between two like atoms of a non-metal or metalloid to those atoms.", "Electrons between the atoms, as in an electride, count as an atom's unless the density has a maximum there.", "The values leave out spin–orbit coupling.", "The remaining notes are on the crystal's structure and ground state.", "r²SCAN puts the magnetic metals Cr, Fe and Co too low in energy beside many of their compounds, so one that has been made can seem unstable, most of all where that element is among its competing phases.", "r²SCAN can give a metal moments that are too large, or that the real one lacks, and can choose the wrong order."], "caution": "The crystal's structure or ground state is in some doubt; see the notes after the results.", "values": {"mean_charges_e": {"Fe": 0.34, "Pt": -1.02}, "mean_basin_volumes_Å3": {"Fe": 11.4, "Pt": 18.0}}, "structure": {"cell": {"a": 8.319, "c": 2.617}, "sites": [["Fe", "9d", 0.5, 0, 0.5], ["Pt", "3b", 0, 0, 0.5]], "relaxed_in": "r²SCAN", "starting_structure": "a calculated one from the Alexandria database"}, "ground_state": {"method": "r²SCAN", "program": "our DFT code", "energy_above_hull_meV_per_atom": 60, "magnetic_order": "ferromagnetic"}, "notes_on_the_results": {"notes": ["The remaining notes are on the crystal's structure and ground state.", "The crystal lies 60 meV per atom above another structure of this formula, one from Alexandria in space group Pm-3n.", "Another structure of this formula, a measured one (COD 1523353) in space group Pm-3m, lies 8 meV per atom below the crystal."]}, "run_times": {"this_property": ["Our DFT code, r²SCAN single point with Bader charges (4 atoms, 4,394 k-points, spin-polarised): 31 s on 16 vCPUs (Intel Xeon)."]}}